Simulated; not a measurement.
{"formula": "Ba2Ta3WO12", "space_group": "R-3m", "property": "refractive index and optical absorption", "method": {"name": "r²SCAN+U by independent particles, moved to HSE06's gap, without excitons, local fields, phonons or spin–orbit coupling", "program": "dft", "known_error": "We have no test on magnets, and in our tests on 54 other crystals with direct gaps over 1.2 eV, it missed the refractive index measured below the gap by 3% on average."}, "notes": ["In a magnet one shift for all transitions is crude, and those within an ion's own shell, which colour many such crystals, are missing. If p, d or f levels of W form a band edge, spin–orbit coupling mixes them, which can brighten a weak or forbidden transition, though not one that parity forbids, and can shrink the spread between polarisations.", "Spin–orbit coupling, which is left out, may change the gap and this spectrum.", "The onsets share the error of HSE06's gap. In our one test on a magnet of a 4d or 5d metal HSE06's gap was about 2 eV wider than the measured one, and in 44 magnetic insulators of 3d metals it missed by 0.7 eV on average.", "The remaining notes are on the crystal's structure and ground state.", "The gap in r²SCAN+U may be too narrow, but a U on Mo or W can also open a gap in a crystal that is really a metal.", "The magnetic orders were compared without spin–orbit coupling, which is strong on W, and can change which is lowest.", "r²SCAN+U can choose the wrong magnetic order, or give one to a crystal that really has none.", "A U can give moments to a compound with one d electron that really has none, as it does the metal SrVO₃, and VO₂, whose ions really pair."], "caution": "Some of these results are doubtful; see the notes after them.", "structure": {"cell": {"a": 7.41, "c": 17.745}, "sites": [["Ba", "6c", 0, 0, 0.3284], ["Ta", "9d", 0.5, 0, 0.5], ["W", "3a", 0, 0, 0], ["O", "18h", 0.1229, 0.8771, 0.193], ["O", "18h", 0.1297, 0.8703, 0.9414]], "relaxed_in": "r²SCAN+U (U = 3 eV on W)", "starting_structure": "a calculated one from the Alexandria database"}, "values": {"refractive_index_at_long_wavelengths": 2.14, "electronic_permittivity": 4.6, "refractive_index_at_589_nm": 2.28, "refractive_index_at_589_nm_by_polarisation": {"across c": 2.26, "along c": 2.32}, "birefringence_at_long_wavelengths": 0.021, "birefringence_at_589_nm": 0.066, "abbe_number": null, "onset_of_direct_absorption_at_1_per_μm_eV": 2.14, "onset_above_band_gap_eV": 0.44, "onset_of_direct_absorption_at_10_per_μm_eV": 4.08, "direct_absorption_at_589_nm_per_μm": 0.53, "efficiency_of_an_ideal_solar_cell_0.5_μm_thick_by_direct_absorption_percent": 11.3}, "ground_state": {"method": "r²SCAN+U", "program": "dft", "energy_above_hull_meV_per_atom": 107, "magnetic_order": "antiferromagnetic"}, "notes_on_the_results": {"notes": ["Every transition is moved down by 0.11 eV, which makes the least direct gap 1.77 eV, as in HSE06. The band gap in HSE06 is 1.70 eV, and without phonons nothing is absorbed between the two.", "The transition across r²SCAN+U's least direct gap is forbidden or nearly so: its Kane energy 2|p|²/m is under 0.01 eV. The first transition at that point whose mean Kane energy is 1 eV or more lies 2.89 eV higher.", "Direct absorption that is under 1 per μm, but can still matter in a thick piece, begins at the least direct gap of 1.77 eV.", "Some polarisation reaches 1 per μm at 1.83 eV, but from 2.26 to 2.54 eV none does, and only at 2.68 eV do they all. By axis, it is first reached at 2.68 eV across c and 1.83 eV along c. In between, the strongest absorption falls back to 0.01 per μm, at 2.03 eV.", "Up to 9 eV, the mean ε₂, smoothed by 0.1 eV, has peaks of 0.28 at 2.8 eV, 7.3 at 5.0 eV and 3.9 at 6.9 eV.", "Light of 589 nm lies above the direct gap, so the index there is the real part of a complex one, which we haven't tested and which can change fast with the wavelength. The mean index rises by 0.1073 from 656 to 486 nm, for an Abbe number of 11.9, which doesn't count, since the crystal absorbs at or near those wavelengths.", "Sunlight (AM1.5G) offers 22.4 mA/cm² above the band gap of 1.70 eV, of which a film 500 nm thick on a mirror, with no reflection at its front, absorbs 8.9 by direct transitions. With only the radiative loss of a perfect absorber with that gap, a film's efficiency would be 11.3%.", "A weaker band lies below the main absorption, and the onset at 1 per μm may be either's.", "HSE06 can hold up moments and open a false gap in a compound of a 4d or 5d metal that is really a metal, as many ruthenates and molybdates are.", "The remaining notes are on the crystal's structure and ground state.", "The spins lie 7.3 Å or more apart and hardly couple, so they would be paramagnetic at all but the lowest temperatures.", "The ground state's band edges weren't searched for again with spin–orbit coupling, so its gap with that may be too wide."]}, "run_times": {"this_property": ["HSE06 single point with band energies, 2 runs (36 atoms, 16 k-points, bands at 5 k-points, spin-polarised): 88 s to 1.7 min each on 32 vCPUs (AMD EPYC).", "PBEsol+U single point, 2 runs (36 atoms, 4 k-points, spin-polarised): 11 to 12 s each on 4 vCPUs (AMD EPYC).", "PBEsol+U search for the lowest filling of the orbitals (36 atoms, 4 k-points, spin-polarised, light settings): 79 s on 4 vCPUs (AMD EPYC).", "r²SCAN+U single point with independent-particle optics (36 atoms, 98 k-points, 321 bands, k·p interpolation between the k-points, spin-polarised): 1.9 min on 16 vCPUs (AMD EPYC).", "r²SCAN+U single point with independent-particle optics (36 atoms, 98 k-points, 1 k-point for the optics, 113 empty bands, spin-polarised): 43 s on 16 vCPUs (AMD EPYC).", "Together these used 2.5 vCPU-hours."]}}